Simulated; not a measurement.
{"property": "core-level binding energies and their shifts (XPS)", "surface": "hydroxylated monoclinic HfO₂(-111), with 2.3 terminal OH and 2.3 bridging OH per nm²", "species": "What this step leaves on the surface.", "step": "First ligand exchange, on hydroxylated monoclinic HfO₂(-111), with 2.3 terminal OH and 2.3 bridging OH per nm²: TaCl₅ binds at O–H and loses Cl as HCl", "equation": "O–H* + TaCl₅ → O–TaCl₄* + HCl", "notation": "A star marks what is bound to the surface.", "molecules": ["TaCl₅, tantalum pentachloride", "HCl, hydrogen chloride"], "structure_from": "r²SCAN+rVV10 in our DFT code relaxed it, after a search with a learned potential. Nothing here shows that the step occurs, and the product may have lower forms.", "series": ["Core levels after a step on several surfaces: TaCl₅ binds at X–H and loses Cl as HCl, changing the surface", "Core levels after a step on hydroxylated monoclinic HfO₂(-111), with 2.3 terminal OH and 2.3 bridging OH per nm²: MCl₅ binds at O–H and loses Cl as HCl, changing the central atom M", "Core levels after a step on hydroxylated monoclinic HfO₂(-111), with 2.3 terminal OH and 2.3 bridging OH per nm²: TaL₅ binds at O–H and loses L as HL, changing the ligand L"], "slab": "The slab was cut from the bulk crystal, with 3 trilayers, of which the lowest is held. Water was split on it, at places that were sought with the learned potential PET-MAD and ranked in r²SCAN+rVV10. Its back has the same ending, which is held too. Here its cell has 78 O, 36 Hf, 11 H, Ta and 4 Cl in all, on 1.31 nm², which makes 0.76 of the added species per nm². A terminal OH can lean over to bridge two Hf at almost no change of energy, so an adsorbate can move it. On the like face of ZrO₂ every OH is bridging.", "definition": "A binding energy is the energy that takes one electron out of that atom's core shell, with the other electrons relaxed and the nuclei held, as in the main line of an X-ray photoelectron spectrum (XPS). It counts from the clean face's vacuum level, with the substrate's own lines held where they are on the clean face, as spectra are aligned in practice. A measured spectrum counts from the sample's Fermi level, and so lies several eV lower, so it's the distances between the lines here, the substrate's included, that compare with one. A shift is this line less the other, so that a positive one is a higher binding energy. Its initial-state part is the change in the depth of the shell's Kohn–Sham level without a hole, and its final-state part is the rest, which is negative where the hole is better screened. Satellites, multiplets and vibrations are left out.", "method": "Plane-wave PAW DFT in VASP 6.6.1, in r²SCAN, HSE06 and PBEsol, all on that one structure, with a cutoff of 450 eV, real-space projectors, Gaussian smearing of 0.05 eV, the Γ point, and the Coulomb kernel cut off across the vacuum. The PAW files are O, Hf_sv_GW, H, Ta_pv and Cl_GW. Each energy is the difference of two self-consistent total energies, with and without the hole (ΔSCF). The hole is spherical and has no spin, and the rest of the core is frozen. The runs have no spin. The electron leaves the slab. Our own classical correction turns the thin slab, with a hole in every cell, into a thick solid with one hole. It treats the hole as a charge in a layered dielectric (after Komsa and Pasquarello, Phys. Rev. Lett. 110, 095505, 2013), whose permittivity is the slab's own answer to a field in r²SCAN. With a hole the bands' fillings are held, with few or no empty bands, so VASP's warnings of too few bands and of their order are expected. The energy is minimised until a step gains under 3 meV, or for at most 16 steps (twice, if those still gain over 30), in PBEsol from the ground state's orbitals, and then in each other functional from the last one's. That aims at the state which grows out of the ground state, though where the hole pulls an empty level down, electrons can drift into it. Charges are Bader's, from critic2, and count the hole's own. They're only a rough guide to a shift, since a hole makes its atom's basin swell, and the border between two atoms of one element moves easily. So a species' gain of Bader electrons overstates what the hole draws from the slab, most of all where its atom is bonded to the surface. A bond here is a distance within about 0.4 Å of the sum of two covalent radii.", "scale": "The calculation gives only differences, so each functional is made to match one measured line of each element, which no shift depends on: Ta 4f7/2 at 21.6 eV from the Fermi level in tantalum (as given by the X-Ray Data Booklet), with HSE06 made to match r²SCAN on TaCl5 gas instead; Cl 2p3/2 at 207.39 eV in HCl gas (as given by Beach, 1985); Hf 4f7/2 at 14.2 eV from the Fermi level in hafnium (as given by the X-Ray Data Booklet), with HSE06 made to match r²SCAN on HfCl4 gas instead; O 1s at 539.9 eV in H2O gas (as given by Ozaki et al., 2016). ", "known_errors": "Our lab check was on OH, water and small molecules on oxides, half of them on TiO₂. r²SCAN missed 14 measured shifts between two lines of one element in one sample by 0.30 eV on average, or 11% of their mean size (HSE06 by 0.31 eV and PBEsol by 0.29 eV), and by 1.1 at most, and had the right sign in 14 of the 14 of 0.2 eV or more. It missed 4 distances between lines of unlike elements by 0.34 eV on average, or 0.16% (HSE06 by 0.26 eV and PBEsol by 0.53 eV), and by 0.5 at most. That met our own marks. It had no case like this one, with such a species on this sort of substrate, so these values' errors may be larger. A transition metal's own line in a compound is less sure: r²SCAN missed 6 measured shifts of Ti, Cr, Fe and Co between gases by 0.45 eV on average, or 18% (HSE06 by 0.30 eV). The scale of Ta and Hf is set in a metallic crystal, and carries over to other materials less well. On such scales r²SCAN's binding energies of gases were off from measurements by -0.1 to +0.1 eV for Sn, -1.2 to -0.3 eV for Ti, -1.1 to -0.3 eV for Cr, +0.3 to +0.4 eV for Fe and +0.2 to +0.9 eV for Co (at most 0.3%), and no other element was tested. A distance between such a line and another element's has that error too, and shifts between like compounds should be surer. On the molecules by which we chose the PAW files, r²SCAN's shifts differed on average from those of all-electron PySCF, whose whole core relaxes, by 0.19 eV for Ta (6%; 3 molecules; 0.07 eV in the final-state part alone), 0.09 eV for Cl (3%; 7 molecules; 0.03 eV in the final-state part alone), 0.04 eV for Hf (2%; 3 molecules; 0.25 eV in the final-state part alone) and 0.03 eV for O (2%; 8 molecules; 0.05 eV in the final-state part alone). In tests on a few insulators and semiconductors, a line moved by 0.03 eV on average and 0.16 at most with the holes twice as far apart, at the same coverage (21 holes, in PBEsol); by 0.03 eV on average and 0.10 at most with a thicker slab (9 holes, in PBEsol); by 0.01 eV on average and 0.08 at most with a finer k-mesh (15 holes, in PBEsol); by 0.03 eV on average and 0.13 at most with a cutoff of 600 eV and exact projectors (9 holes, in r²SCAN). Between our thin slabs of one compound, the distance of the substrate's own lines from each other varies by up to about 0.4 eV (0.7 in SrTiO₃). No shift of a surface species from a free molecule was checked against measurements, and such a one also has the error of the face's vacuum level. The lines are for this coverage, and include the field of the species in the other cells. In three PBEsol tests outside metals, a quarter of the coverage moved a line by 0.14 to 0.37 eV, or 14 to 27% of the species' change to the vacuum level. A line also depends on its structure: bonds 0.02 Å shorter moved one molecule's Hf 4f by 0.22 eV.", "doubts_on_the_structure": ["Each line's atom is described by its bonds in the structure that was used."], "substrate": {"about": "Its own lines are of a hole on one atom near the clean slab's middle, which is only 5 Å under its outermost atoms, moved by their initial-state shifts to the mean of that element's atoms there.", "binding_energy_eV": {"Hf 4f7/2": {"r²SCAN": 21.33, "HSE06": 21.31, "PBEsol": 20.97}, "O 1s": {"r²SCAN": 535.2, "HSE06": 535.2, "PBEsol": 535.35}}, "standard_deviation_of_those_atoms'_levels_in_r²SCAN_eV": {"Hf": 0.05, "O": 0.21}, "electronic_permittivity_in_the_slab's_middle_in_r²SCAN": 4.5, "change_of_the_vacuum_level_from_the_clean_face's_in_r²SCAN_eV": 0.76}, "lines": [{"line": "Ta 4f7/2", "atom": "Ta1", "which_is": "Ta in Cl4Ta, bonded to 4 Cl, and to 2 O of the surface", "atoms_like_it_with_itself": 1, "bond_lengths_ang": {"Cl": [2.32, 2.39, 2.44, 2.49], "surface O": [1.81, 2.1]}, "height_over_the_clean_face's_outermost_heavy_atom_ang": 1.0, "binding_energy_eV": {"r²SCAN": 31.55, "HSE06": 31.58, "PBEsol": 30.95}, "shifts": [{"from": "free TaCl5's Ta bonded to 5 Cl", "eV": {"r²SCAN": -2.3, "HSE06": -2.27, "PBEsol": -2.3}, "initial-state_part_in_r²SCAN_eV": -1.2, "final-state_part_in_r²SCAN_eV": -1.1}], "in_r²SCAN": {"bader_charge_without_and_with_the_hole_e": [2.63, 2.39], "species'_gain_of_bader_electrons_with_the_hole": 0.52, "correction_for_the_hole's_images_already_included_eV": 2.68}}, {"line": "Cl 2p3/2", "atom": "Cl2", "which_is": "Cl in Cl4Ta, bonded to Ta, and to Hf of the surface", "atoms_like_it_with_itself": 1, "bond_lengths_ang": {"Ta": [2.44], "surface Hf": [2.81]}, "height_over_the_clean_face's_outermost_heavy_atom_ang": 0.9, "binding_energy_eV": {"r²SCAN": 203.72, "HSE06": 203.77, "PBEsol": 203.72}, "shifts": [{"from": "free TaCl5's Cl bonded to Ta (the mean of 5 such atoms, at 205.97 eV in r²SCAN, which lie from 205.54 to 206.26)", "eV": {"r²SCAN": -2.24, "HSE06": -2.23, "PBEsol": -2.24}, "initial-state_part_in_r²SCAN_eV": -1.19, "final-state_part_in_r²SCAN_eV": -1.05}], "in_r²SCAN": {"bader_charge_without_and_with_the_hole_e": [-0.62, 0.04], "species'_gain_of_bader_electrons_with_the_hole": 0.23, "correction_for_the_hole's_images_already_included_eV": 2.65}}, {"line": "Cl 2p3/2", "atom": "Cl3", "which_is": "Cl in Cl4Ta, bonded to Ta, and to Hf of the surface", "atoms_like_it_with_itself": 1, "bond_lengths_ang": {"Ta": [2.49], "surface Hf": [2.59]}, "height_over_the_clean_face's_outermost_heavy_atom_ang": 1.0, "binding_energy_eV": {"r²SCAN": 204.1, "HSE06": 204.15, "PBEsol": 204.11}, "shifts": [{"from": "free TaCl5's Cl bonded to Ta (the mean of 5 such atoms, at 205.97 eV in r²SCAN, which lie from 205.54 to 206.26)", "eV": {"r²SCAN": -1.86, "HSE06": -1.85, "PBEsol": -1.86}, "initial-state_part_in_r²SCAN_eV": -0.84, "final-state_part_in_r²SCAN_eV": -1.02}], "in_r²SCAN": {"bader_charge_without_and_with_the_hole_e": [-0.61, 0.04], "species'_gain_of_bader_electrons_with_the_hole": 0.22, "correction_for_the_hole's_images_already_included_eV": 2.65}}, {"line": "Cl 2p3/2", "atom": "Cl4", "which_is": "Cl in Cl4Ta, bonded to Ta", "atoms_like_it_with_itself": 2, "bond_lengths_ang": {"Ta": [2.32]}, "height_over_the_clean_face's_outermost_heavy_atom_ang": 3.2, "binding_energy_eV": {"r²SCAN": 203.63, "HSE06": 203.68, "PBEsol": 203.65}, "shifts": [{"from": "free TaCl5's Cl bonded to Ta (the mean of 5 such atoms, at 205.97 eV in r²SCAN, which lie from 205.54 to 206.26)", "eV": {"r²SCAN": -2.34, "HSE06": -2.32, "PBEsol": -2.31}, "initial-state_part_in_r²SCAN_eV": -1.41, "final-state_part_in_r²SCAN_eV": -0.93}], "in_r²SCAN": {"bader_charge_without_and_with_the_hole_e": [-0.55, 0.11], "species'_gain_of_bader_electrons_with_the_hole": 0.28, "range_of_the_like_atoms'_initial-state_shifts_from_this_one_eV": [0.0, 0.1], "correction_for_the_hole's_images_already_included_eV": 2.9}}, {"line": "Hf 4f7/2", "atom": "Hf5", "which_is": "surface Hf bonded to 6 O, and to Cl of the species", "atoms_like_it_with_itself": 2, "bond_lengths_ang": {"O": [1.98, 2.06, 2.14, 2.15, 2.2, 2.43], "species Cl": [2.59]}, "height_over_the_clean_face's_outermost_heavy_atom_ang": -1.6, "binding_energy_eV": {"r²SCAN": 21.56, "HSE06": 21.56, "PBEsol": 21.18}, "shifts": [{"from": "the substrate's own line", "eV": {"r²SCAN": 0.23, "HSE06": 0.25, "PBEsol": 0.2}, "initial-state_part_in_r²SCAN_eV": 0.18, "final-state_part_in_r²SCAN_eV": 0.05}], "in_r²SCAN": {"bader_charge_without_and_with_the_hole_e": [2.63, 2.76], "correction_for_the_hole's_images_already_included_eV": 2.41}}, {"line": "O 1s", "atom": "O6", "which_is": "surface O bonded to 3 Hf, and to Ta of the species", "atoms_like_it_with_itself": 1, "bond_lengths_ang": {"Hf": [2.25, 2.26, 2.43], "species Ta": [2.1]}, "height_over_the_clean_face's_outermost_heavy_atom_ang": -1.0, "binding_energy_eV": {"r²SCAN": 535.51, "HSE06": 535.54, "PBEsol": 535.61}, "shifts": [{"from": "the substrate's own line", "eV": {"r²SCAN": 0.3, "HSE06": 0.35, "PBEsol": 0.26}, "initial-state_part_in_r²SCAN_eV": 0.41, "final-state_part_in_r²SCAN_eV": -0.11}], "in_r²SCAN": {"bader_charge_without_and_with_the_hole_e": [-1.33, -0.83], "correction_for_the_hole's_images_already_included_eV": 2.51}}, {"line": "O 1s", "atom": "O7", "which_is": "surface O bonded to Hf, and to Ta of the species", "atoms_like_it_with_itself": 1, "bond_lengths_ang": {"Hf": [2.11], "species Ta": [1.81]}, "height_over_the_clean_face's_outermost_heavy_atom_ang": 0.2, "binding_energy_eV": {"r²SCAN": 535.59, "HSE06": 535.6, "PBEsol": 535.66}, "shifts": [{"from": "the substrate's own line", "eV": {"r²SCAN": 0.38, "HSE06": 0.4, "PBEsol": 0.31}, "initial-state_part_in_r²SCAN_eV": 0.47, "final-state_part_in_r²SCAN_eV": -0.09}], "in_r²SCAN": {"bader_charge_without_and_with_the_hole_e": [-1.09, -0.69], "correction_for_the_hole's_images_already_included_eV": 2.62}}], "agreement_of_the_functionals": {"shifts_whose_sign_they_agree_on": 7, "shifts_whose_sign_they_disagree_on": 0, "their_mean_span": "0.04 eV, or 3% of the shifts' mean size"}, "clean_face's_top_atoms'_binding_energies_in_r²SCAN_eV": ["O bonded to H and Hf, 0.0 Å deep: 535.96", "Hf bonded to 7 O, 1.9 Å deep: 21.28", "Hf bonded to 7 O, 2.2 Å deep: 21.59", "O bonded to H and 2 Hf, 0.6 Å deep: 536.22", "O bonded to 3 Hf, 1.3 Å deep: 534.75", "O bonded to 3 Hf, 1.2 Å deep: 535.15", "Hf bonded to 6 O, 1.9 Å deep: 21.52", "O bonded to 4 Hf, 2.8 Å deep: 535.51", "O bonded to 3 Hf, 2.0 Å deep: 534.75", "O bonded to 3 Hf, 1.7 Å deep: 535.11", "O bonded to 3 Hf, 3.2 Å deep: 535.19"], "structure": {"about": "In Å, with z along the outward normal. The atoms with lines are numbered, and the rest of the species and the slab's nearest atoms follow.", "cell_ang": [[11.87, 0.0, 0.0], [-4.945, 11.033, 0.0], [0.0, 0.0, 24.0]], "atoms": ["Ta1 0.00 0.00 0.00", "Cl2 1.83 -1.61 -0.08", "Cl3 1.20 2.18 -0.02", "Cl4 -0.07 0.61 2.24", "Hf5 1.74 2.19 -2.55", "O6 0.63 0.09 -2.00", "O7 -1.51 0.59 -0.82", "Cl -1.21 -1.94 0.71", "O 2.95 3.70 -2.97", "H -2.48 -2.21 -0.81", "O 2.61 1.09 -4.06", "Hf -1.36 0.59 -2.92", "O -0.06 2.10 -3.71", "O 3.48 1.31 -1.66", "O 0.63 4.06 -2.21", "Hf 1.22 -1.93 -2.81", "O -0.84 -1.37 -3.56", "H 3.96 2.00 -1.14", "O -3.30 0.03 -2.88", "O -2.43 2.42 -2.81", "O -2.92 -2.43 -1.66", "O 3.22 -1.31 -2.79", "O 4.05 -3.79 -1.01", "Hf 4.42 0.29 -3.22", "O -0.06 -3.47 -2.15", "Hf 1.85 5.56 -2.93", "Hf -1.17 4.00 -3.21", "O 1.58 2.70 -6.06", "O 2.30 -3.69 -2.93"]}, "run_times": ["the ground state of a slab in VASP, in PBEsol and then r²SCAN and then HSE06, with its answer to a field (130 atoms): 2,676 s on 16 vCPUs (Intel Xeon).", "a core hole of a slab in VASP, in PBEsol and then r²SCAN and then HSE06, 7 runs (130 atoms): 2,351 to 3,251 s each on 16 vCPUs (AMD EPYC, Intel Xeon)."]}